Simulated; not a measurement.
{"step": "Ir(PF3)4* → Ir(PF3)3* + PF3*", "face": "IrAl(110)", "about": "Part of a network of reactions for the thermal atomic layer deposition of IrAl on itself. The slab was cut from the crystal at rev-vdW-DF2's lattice (a = 3.006 Å), and is 6.5 Å thick, with its lowest 50% of atoms held and Al and Ir outermost. In rev-vdW-DF2 it had the lowest surface energy, by only 1 to 3%, of 8 endings of 5 low-index faces that aren't polar, each in its smallest cell, at chemical potentials midway between those of the film's equilibria with its two neighbouring solids. In rev-vdW-DF2's tests of this slab with Cl, CO and an adatom, a finer k-mesh than the energies' moved an energy of adsorption by up to 0.04 eV (2.2%), a wider cell (where the site was the same) by 0.02 eV (1.0%), and more held layers by 0.08 eV (4.1%), where the percentages are of those energies' mean size.", "method": "Plane-wave PAW DFT in our DFT code. rev-vdW-DF2 made the structures and vibrations, from starts that learned potentials proposed, and r²SCAN+rVV10, optB88-vdW and RPBE are single points on those structures. optB88-vdW is close kin to rev-vdW-DF2, so their agreement shows little, and RPBE has no dispersion, so it binds large fragments too weakly. A star marks what is adsorbed. Each fragment is alone in its cell on a clean face, where a film that grows is crowded and rough. Energies are electronic, with no zero-point energy unless they say so. The slab is Al56Ir56, with its lowest 56 atoms held, in a cell of 1.79 nm² by 25 Å, with a dipole correction. Its k-mesh is 2×2 shifted for structures and 2×2 shifted for energies, which are extrapolated from a Gaussian smearing of 0.2 eV. Each energy had a search for lower electronic states. rev-vdW-DF2's also tested for a magnet, and the other methods have spin only where it found one. Wavenumbers are with the slab held still, so by the reduced mass the stretch of a bond to one of its atoms is too low, by up to about half where that atom is much the lighter. Reactants and products are each at their lowest found, and apart, from runs that aren't among those timed here. Atoms count as bonded within 1.22 times the sum of their covalent radii plus 0.1 Å, and hollows of different stacking aren't told apart.", "search": "The learned potential PET-MAD began 18 scans and 40 guesses with the bonds half made, and refined the lowest, which it also tried at 24 other places. Another learned potential climbed from 32 copies of the lowest tops. DFT tried 3 of the lowest paths, and a lower one may exist. Moves between sites and conformers are taken to be faster than the step. One calculator jumped between all these structures, which is the likely cause of any warning on its trajectory's energy.", "known_errors": ["Against 15 barriers of small molecules on Ru, Rh, Ir and NiAl, derived from measurements (three are those of functionals that match molecular beams, one of them RPBE), the mean absolute error was 0.41 eV (46% of the mean size) in rev-vdW-DF2, 0.50 (55%) in r²SCAN+rVV10, 0.35 (39%) in optB88-vdW and 0.16 (18%) in RPBE. On average rev-vdW-DF2 put the 7 from the gas 0.56 eV (77%) too low, the 5 splittings on the surface 0.29 eV (31%) too low and the 3 recombinations 0.28 eV (22%) too high. In rev-vdW-DF2, 29 differences between them of over 0.2 eV (0.87 on average) were 58% off, and 86% had the right sign. So rev-vdW-DF2 missed our pass mark (0.2 eV and 25%, with differences under 50% off and 85% right in sign). RPBE met it. Trends between faces are barely tested. No measured case had a halogen, a precursor or a large ligand, or was on Mo or a silicide.", "In all 26 whole reactions that were checked against tabulated enthalpies (of metal halides, carbonyls and RuO₄), all four methods put the way from the gaseous precursor to the film too far uphill, by a mean 1.6 to 1.9 eV a molecule (47% to 57% of the mean size). Their spread doesn't show this error, and how it's shared among the steps is unknown.", "A random 162 steps were searched again on PET-MAD alone, about three times as hard and from another seed. In rev-vdW-DF2 its top was over 0.1 eV lower (about 14% of a typical barrier) in 24, and that much higher in 11. Only 10 of the lower ones were converged saddles that lead to the products, and those were at most 0.5 eV lower.", "As a test of the program alone, VASP made r²SCAN+rVV10 single points on the same structures for 1099 steps of smaller fragments without spin. Its barriers differed from our DFT code's by a mean 0.004 eV (0.6% of their mean size), and by at most 0.03."], "outcome": "The top is a saddle that was converged on DFT's forces, with a negative curvature along its mode. DFT relaxations from its two sides gave the structures before and after it. Those could stop at 0.05 eV/Å, so either may be a shelf and no true minimum. The saddle's mode hardly changes the reacting Ir–P distance, so it's mainly another motion, such as a turn, a slide or an approach to the slab.", "top_above_the_reactants_eV": {"rev-vdW-DF2": 0.08, "r²SCAN+rVV10": 0.05, "optB88-vdW": 0.08, "RPBE": 0.11, "range": "0.06 eV, of values near zero (0.03 eV without RPBE)"}, "reaction_energy_eV": {"rev-vdW-DF2": -2.21, "r²SCAN+rVV10": -2.39, "optB88-vdW": -2.23, "RPBE": -2.62, "range": "0.41 eV, 17% of their mean size (0.18 eV without RPBE)", "signs": "agree"}, "rates": {"about": "By transition-state theory, at kT/h over the highest in free energy of the top and the two sides, with no tunnelling, diffusion or count of equivalent paths. Where two fragments meet, a constant is per site, and is to be multiplied by both coverages. The adsorbate's atoms vibrate harmonically on a rigid slab, with imaginary modes and those under 50 cm⁻¹ raised to that, which understates the entropy of what is loosely bound.", "°C": [200, 300, 400], "forward": {"rev-vdW-DF2_zero_point_change_to_the_top_eV": 0.0, "rev-vdW-DF2_prefactor_over_the_top_at_300_°C_per_s": "1.5e+12", "log10_rate_constant_per_s": {"rev-vdW-DF2": [11.2, 11.4, 11.5], "r²SCAN+rVV10": [11.6, 11.7, 11.7], "optB88-vdW": [11.2, 11.4, 11.5], "RPBE": [11.0, 11.2, 11.3], "range": [0.6, 0.5, 0.4], "range_without_RPBE": [0.4, 0.3, 0.2]}}, "backward": {"rev-vdW-DF2_zero_point_change_to_the_top_eV": -0.03, "rev-vdW-DF2_prefactor_over_the_top_at_300_°C_per_s": "2.3e+11", "log10_rate_constant_per_s": {"rev-vdW-DF2": [-12.8, -8.6, -5.6], "r²SCAN+rVV10": [-14.4, -9.9, -6.7], "optB88-vdW": [-13.0, -8.8, -5.8], "RPBE": [-17.5, -12.4, -8.9], "range": [4.7, 3.8, 3.3], "range_without_RPBE": [1.6, 1.3, 1.1]}}}, "in_rev-vdW-DF2": {"apart": {"Ir(PF3)4*": "Ir to 2 Al and 2 Ir; P to 1 Ir (×2); F to 1 Al (×2)", "Ir(PF3)3*": "Ir to 2 Al and 2 Ir", "PF3*": "P to 1 Ir"}, "along_the_path": {"before": {"eV_against_the_top_on_the_structures_mesh": -0.06, "parting_Ir1–P3_Å": 2.33, "bonded": "Ir to 1 Al and 2 Ir; P to 1 Ir (×2); F to 1 Al"}, "top": {"eV_against_the_top_on_the_structures_mesh": 0.0, "parting_Ir1–P3_Å": 2.47, "bonded": "Ir to 1 Al and 2 Ir; P to 1 Ir (×2); F to 1 Al"}, "after": {"eV_against_the_top_on_the_structures_mesh": -1.95, "parting_Ir1–P3_Å": 4.42, "bonded": "Ir to 2 Al and 1 Ir; P to 1 Ir"}}, "at_the_top": {"bonds_to_the_slab_Å": {"Ir1–Al(s)": [2.74], "Ir1–Ir(s)": [2.81, 2.82], "P3–Ir(s)": [2.34], "F10–Al(s)": [2.26], "P11–Ir(s)": [2.55]}, "own_bonds_Å": {"Ir1–P3": 2.47, "F2–P3": 1.65, "P3–F4": 1.61, "P3–F5": 1.63, "Ir1–P7": 2.22, "F6–P7": 1.57, "P7–F8": 1.57, "P7–F9": 1.57, "Ir1–P11": 2.28, "F10–P11": 1.64, "P11–F12": 1.63, "P11–F13": 1.61, "Ir1–P15": 2.29, "F14–P15": 1.58, "P15–F16": 1.58, "P15–F17": 1.57}, "bader_charge_e": -0.84, "bader_charges_e": {"Ir1": -0.55, "F2": -0.8, "P3": 2.17, "F4": -0.83, "F5": -0.78, "F6": -0.8, "P7": 2.48, "F8": -0.8, "F9": -0.78, "F10": -0.85, "P11": 2.22, "F12": -0.78, "F13": -0.81, "F14": -0.8, "P15": 2.44, "F16": -0.8, "F17": -0.78}, "work_function_eV": {"clean": 5.18, "with_it": 5.43}, "d_band_centre_of_the_bonded_atoms_when_clean_eV": -1.7, "largest_move_of_a_slab_atom_Å": 0.33, "wavenumbers_cm-1": "30i 27 32 41 49 53 55 68 76 81 93 96 108 114 135 170 180 190 191 194 199 214 220 224 238 254 266 308 330 336 355 357 367 393 424 473 494 499 513 610 651 692 706 734 745 796 827 831 835 848 865", "structure_Å": "Ir1 0.00 0.00 2.25; F2 3.77 1.40 2.20; P3 2.12 1.26 2.24; F4 1.84 2.84 2.43; F5 2.32 1.01 3.84; F6 -2.53 1.59 3.59; P7 -0.96 1.54 3.53; F8 -0.69 3.08 3.36; F9 -0.67 1.45 5.07; F10 -3.35 -0.80 2.15; P11 -1.82 -1.36 2.37; F12 -2.08 -1.31 3.97; F13 -2.02 -2.95 2.43; F14 2.65 -1.74 3.45; P15 1.09 -1.50 3.58; F16 0.63 -3.01 3.59; F17 1.03 -1.26 5.13; Al(s) -0.99 1.46 0.16; Ir(s) -1.00 -1.27 -0.05; Ir(s) 1.65 0.60 0.05; Al(s) -3.48 -0.28 -0.05"}}, "notes": ["Whatever has over nine atoms other than H is in a wider cell than the rest. Each energy is taken against its own cell's clean slab."], "run_times": ["a search for a fragment's poses with the learned potential PET-MAD (129 atoms): 1,090 s on 16 vCPUs (Intel Xeon).", "a search for a step's saddles with the learned potential PET-MAD (129 atoms): 1,435 s on 16 vCPUs (AMD EPYC).", "rev-vdW-DF2 search for a saddle and its ends in our DFT code, with the learned potential PET-MAD choosing the steps (129 atoms): 10,748 s on 16 vCPUs (Intel Xeon).", "rev-vdW-DF2 relaxation of a slab in our DFT code (112 atoms): 81 s on 16 vCPUs (AMD EPYC).", "rev-vdW-DF2 single point on a slab in our DFT code, with a search for lower electronic states, 3 runs (112 to 129 atoms): 57 to 543 s each on 16 vCPUs (AMD EPYC).", "r²SCAN+rVV10 single point on a slab in our DFT code, with a search for lower electronic states, 2 runs (112 to 129 atoms): 245 to 601 s each on 16 vCPUs (AMD EPYC, Intel Xeon).", "optB88-vdW single point on a slab in our DFT code, with a search for lower electronic states, 2 runs (112 to 129 atoms): 75 to 99 s each on 16 vCPUs (AMD EPYC, Intel Xeon).", "RPBE single point on a slab in our DFT code, with a search for lower electronic states, 2 runs (112 to 129 atoms): 44 to 50 s each on 16 vCPUs (AMD EPYC).", "searches for saddles and their ends with a learned potential, and not DFT (129 atoms): 14 s on one shared H100.", "rev-vdW-DF2 force constants of an adsorbate by finite differences in our DFT code, 3 runs (129 atoms): 1,509 to 2,353 s each on 16 vCPUs (AMD EPYC, Intel Xeon)."]}